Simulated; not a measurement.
{"formula": "CaLaCrTiO6", "space_group": "Pc", "property": "lattice thermal conductivity", "of": {"temperature_K": 600}, "method": {"name": "the phonons' Boltzmann equation with three-phonon, four-phonon and isotope scattering but none by spins, and wave-like tunnelling between branches, on forces from r²SCAN+U", "program": "The DFT code, phono3py 4.13 and FourPhonon 1.3, with our own scripts for the force constants", "known_error": "In our test of r²SCAN near 300 K on 7 crystals with such strongly damped phonons, it was typically a factor of 1.4 from the measured value, and mostly too low. None of those was a metal or a magnet, or held hydrogen."}, "notes": ["The crystal is taken as perfectly ordered, and any mixing of its elements on one kind of site, as in a solid solution, would usually lower the conductivity, and greatly if their masses differ widely.", "The conductivity is a mean over directions, for the perfect lattice as it is at 0 K, whether or not that survives to this temperature.", "The force constants were fitted to the forces in 142 randomly displaced supercells, with Born charges found by perturbation theory with PBEsol+U, on the crystal as relaxed in that, with a U of 2.8 eV on Cr.", "The forces are those of the antiferromagnetic state that was calculated, at 0 K. Heat that the spins carry is left out, and so is their scattering of phonons. That scattering would lower the lattice's part, above all where the spins are disordered. In our test at 300 K, MnF₂, MnO and MnTe, and NiO and Fe₂O₃ with a U, came out at 0.7 to 1.4 times their measured conductivities, but Cr₂O₃ at 3.4 times.", "The strongest bonds set the cubic forces' share, which says little of a loosely held atom.", "The carriers' medians are weighted by the heat that each mode carries, and that of the free path needn't be the product of the other two. These medians follow whichever modes still carry the heat, so more scattering can raise them.", "Branches are counted from the lowest at each wavevector.", "The phonons' mesh has 405 wavevectors, and a listed mode's share of the heat is that of all its equivalent wavevectors together. The modes nearest Γ also stand for the longer waves that the mesh misses, so their shares, and those of the lowest frequencies, depend on the mesh.", "Tunnelling between branches is in the conductivity, and is left out of the shares of the heat and of the medians.", "The heat capacity and the diffusivity too are the vibrations' alone.", "Wavevectors q are in the reciprocal axes of the conventional cell.", "The remaining notes are on the crystal's structure and ground state.", "In our tests on oxides, the gap in r²SCAN with a U missed measured ones by 0.5 eV on average, and was about as often too wide as too narrow.", "r²SCAN+U can choose the wrong magnetic order, or give one to a crystal that really has none."], "caution": "Some of these results are doubtful; see the notes after them.", "values": {"conductivity_W_per_m_K": 2.8, "conductivity_by_axis_W_per_m_K": {"a": 2.9, "b": 2.8, "c": 2.8}, "principal_conductivities_W_per_m_K": [2.8, 2.8, 2.9], "isotopically_pure_conductivity_W_per_m_K": 2.8, "conductivity_in_100_nm_grains_W_per_m_K": 2.3, "frequency_below_which_heat_is_carried_in_100_nm_grains_cm-1": {"50%": 72, "90%": 367}, "percent_of_heat_by_the_lowest_three_branches_in_100_nm_grains": 65, "lattice_thermal_diffusivity_mm2_per_s": 0.84, "isochoric_heat_capacity_MJ_per_m3_K": 3.35, "heat_carriers": {"median_free_path_nm": 30, "median_speed_km_per_s": 3.8, "median_lifetime_ps": 5.4, "percent_of_heat_capacity_that_carries_half_the_heat": 0.24}, "frequency_below_which_heat_is_carried_cm-1": {"50%": 63, "90%": 314}, "percent_of_heat_by_frequency_cm-1": {"0 to 50": 36, "50 to 100": 39, "100 to 150": 3, "150 to 200": 2, "200 to 250": 4, "250 to 300": 4, "300 to 350": 3, "350 to 400": 3, "400 to 450": 3, "over 450": 3}, "percent_of_heat_by_branch": {"1": 25, "2": 26, "3": 23, "4": 1, "5": 2, "6": 1, "7 to 60": 22}, "modes_that_carry_the_most_heat": [{"branch": 3, "at": "q = (1/9, 0, −1/5)", "equivalent_wavevectors": 2, "frequency_cm-1": 60, "speed_km_per_s": 7.2, "lifetime_ps": 11, "percent_of_heat": 4.8}, {"branch": 3, "at": "q = (1/9, 0, 0)", "equivalent_wavevectors": 2, "frequency_cm-1": 64, "speed_km_per_s": 7.1, "lifetime_ps": 9.4, "percent_of_heat": 4.2}, {"branch": 3, "at": "q = (0, 1/9, 0)", "equivalent_wavevectors": 2, "frequency_cm-1": 50, "speed_km_per_s": 6.8, "lifetime_ps": 11, "percent_of_heat": 3.8}, {"branch": 2, "at": "q = (0, 1/9, 0)", "equivalent_wavevectors": 2, "frequency_cm-1": 30, "speed_km_per_s": 4.3, "lifetime_ps": 24, "percent_of_heat": 3.3}, {"branch": 1, "at": "q = (0, 0, 1/5)", "equivalent_wavevectors": 2, "frequency_cm-1": 37, "speed_km_per_s": 4.1, "lifetime_ps": 21, "percent_of_heat": 3.2}, {"branch": 3, "at": "q = (1/9, 1/9, −1/5)", "equivalent_wavevectors": 4, "frequency_cm-1": 77, "speed_km_per_s": 6.3, "lifetime_ps": 5.2, "percent_of_heat": 2.9}, {"branch": 3, "at": "q = (0, 0, 1/5)", "equivalent_wavevectors": 2, "frequency_cm-1": 66, "speed_km_per_s": 6.9, "lifetime_ps": 6.7, "percent_of_heat": 2.8}, {"branch": 1, "at": "q = (1/9, 0, −1/5)", "equivalent_wavevectors": 2, "frequency_cm-1": 34, "speed_km_per_s": 4.1, "lifetime_ps": 19, "percent_of_heat": 2.8}], "heat_capacity_weighted_anharmonic_linewidth_percent_of_frequency": 5.0, "cubic_forces_at_classical_thermal_displacements_percent_of_harmonic": 18, "four_phonon_percent_of_heat_carrying_phonons_scattering": 11, "tunnelling_percent_of_conductivity": 31}, "structure": {"cell": {"a": 5.449, "b": 5.483, "c": 9.446, "beta": 125.23}, "sites": [["Ca", "2a", 0, 0.2113, 0], ["La", "2a", 0.4877, 0.2764, 0.5009], ["Cr", "2a", 0.7414, 0.2509, 0.2499], ["Ti", "2a", 0.2432, 0.25, 0.7515], ["O", "2a", 0.0602, 0.0304, 0.2857], ["O", "2a", 0.4128, 0.4658, 0.2102], ["O", "2a", 0.4869, 0.0322, 0.7157], ["O", "2a", 0.5663, 0.2625, 0.9985], ["O", "2a", 0.9279, 0.2328, 0.502], ["O", "2a", 0.9963, 0.4611, 0.7896]], "relaxed_in": "r²SCAN+U (U = 1 eV on Cr and 1.4 eV on Ti)", "starting_structure": "a calculated one from the Materials Project"}, "ground_state": {"method": "r²SCAN+U", "program": "dft", "energy_above_hull_meV_per_atom": 2, "magnetic_order": "antiferromagnetic"}, "notes_on_the_results": {"notes": ["The direction of the lowest principal value lies along b.", "The conductivity would be 9% higher without four-phonon scattering, and unchanged in the relaxation-time approximation.", "Our own correction for the longest sound waves, which phono3py's mesh samples poorly, gives 15% of the conductivity.", "The grains' walls are taken to scatter every phonon. The conductivity in grains includes 0.88 W/(m K) of tunnelling, which was calculated again with the walls' scattering added to the modes' widths.", "Tunnelling isn't calculated again for the mean values without four-phonon scattering and with one isotope of each element, but is held at 0.88 W/(m K).", "By the fitted force constants, the lowest optical mode at Γ is 94 cm⁻¹, moving the atoms mostly along b, with 87% of its kinetic energy on La; and the lowest mode of the waves that double the cell, at q = (0, 0, 1/2), is 78 cm⁻¹, moving the atoms mostly along b, with 59% of its kinetic energy on La and 18% on O. A mode can be low because its atoms are heavy, so these shares needn't show which atom is held most loosely.", "At 600 K its phonons are strongly damped. Heat then also shifts their frequencies, which is left out, and can change the value by a third or more.", "A separate calculation of its harmonic spectrum, by frozen waves, found no imaginary mode at its own wavevectors."]}, "run_times": {"this_property": ["Drawing of randomly displaced supercells: 4 s on 4 vCPUs (Intel Xeon).", "r²SCAN+U single point, 45 runs (spin-polarised): from 8 s (60 atoms, 4 k-points) to 80 s (100 atoms, 4 k-points) on 16 vCPUs, summing to 19 min.", "r²SCAN+U single point, 89 runs (spin-polarised): from 33 s (60 atoms, 6 k-points) to 4.8 min (100 atoms, 6 k-points) on 4 vCPUs, summing to 2.5 h.", "r²SCAN+U single point, 12 runs (spin-polarised): from 4 s (100 atoms, 4 k-points) to 5 s (100 atoms, 6 k-points) on one H100 GPU, summing to 49 s.", "PBEsol+U single point, 2 runs (20 atoms, spin-polarised): 41 s (36 k-points) and 82 s (200 k-points) on 4 vCPUs.", "PBEsol+U relaxation (20 atoms, 36 k-points, spin-polarised, 6 steps): 37 s on 4 vCPUs (AMD EPYC 9R45).", "PBEsol+U single point with band energies, 2 runs (20 atoms, 200 k-points, spin-polarised): 3.1 min (bands at 51 k-points) and 4.4 min (bands at 153 k-points) on 4 vCPUs (Intel Xeon 6975P-C).", "PBEsol+U single point with band energies (20 atoms, 200 k-points, bands at 15 k-points, spin-polarised): 38 s on 16 vCPUs (AMD EPYC).", "PBEsol+U DFPT permittivity and Born charges with their ground state (20 atoms, 72 k-points, further k-points of its own for the field's response, spin-polarised): 2.3 min on 16 vCPUs (Intel Xeon Platinum 8488C).", "phono3py and FourPhonon, phonon Boltzmann transport with three-phonon scattering and randomly sampled four-phonon processes, after a fit of force constants to given forces (20 atoms, 405 three-phonon q-points): 13 min on 16 vCPUs (Intel Xeon).", "Together these used 20 vCPU-hours and 49 s of an H100."]}}